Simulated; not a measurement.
{"formula": "Ti5Rh6Zn", "space_group": "Immm", "property": "plasma frequency and Fermi velocity", "method": {"name": "r²SCAN", "program": "The DFT code and BoltzTraP2 26.3.1", "known_error": "In our tests on 28 metals, its plasma frequencies missed the measured ones by 13% in the median and were mostly too high, most of all in the magnets Fe and FeSn, at 1.7 and 2.6 times the measured."}, "notes": ["BoltzTraP2 interpolated the bands from 520 irreducible k-points. The sums over the Fermi surface are at 300 K, without spin–orbit coupling. The plasma frequency is Drude's, unscreened. All electrons are taken to have one mean free path λ, which isn't calculated. Correlations that make electrons heavier are left out."], "values": {"plasma_frequency_eV": 4.09, "rms_fermi_velocity_1e5_m_per_s": 3.46, "resistivity_times_mean_free_path_1e-16_ohm_m2": 10.9, "lowest_plasma_frequency_eV": 2.7, "highest_plasma_frequency_eV": 5.92, "resistivity_times_mean_free_path_along_best_axis_1e-16_ohm_m2": 5.07, "resistivity_times_mean_free_path_along_worst_axis_1e-16_ohm_m2": 26.6}, "structure": {"cell": {"a": 4.183, "b": 6.615, "c": 12.545}, "sites": [["Ti", "2a", 0, 0, 0], ["Ti", "4i", 0, 0, 0.3401], ["Ti", "4j", 0.5, 0, 0.168], ["Rh", "4h", 0, 0.2538, 0.5], ["Rh", "8l", 0, 0.2489, 0.1681], ["Zn", "2d", 0.5, 0, 0.5]], "relaxed_in": "r²SCAN", "starting_structure": "a calculated one from the Alexandria database"}, "ground_state": {"method": "r²SCAN", "program": "dft", "energy_above_hull_meV_per_atom": 30, "magnetic_order": "none"}, "notes_on_the_results": {"notes": ["The plasma frequency is 5.92 eV along b, 2.79 along a and 2.70 along c, with a root mean square of 4.09. On their own k-mesh, these sums have 0.77 states per eV and atom at the Fermi level.", "The resistivity times λ is 5.07 × 10⁻¹⁶ Ω m² along b, 24.3 along a and 26.6 along c, with a harmonic mean of 10.9."]}, "run_times": {"this_property": ["r²SCAN single point with band energies, 5 runs (12 atoms, 240 k-points): from 10 s (bands at 77 k-points) to 26 s (bands at 320 k-points) on 16 vCPUs (AMD EPYC), summing to 94 s.", "BoltzTraP2, band interpolation and Boltzmann transport, 3 runs (12 atoms, 10 bands): from 5 s (77 irreducible k-points) to 8 s (520 irreducible k-points) on 4 vCPUs (AMD EPYC), summing to 18 s.", "Together these used 26 vCPU-minutes."]}}